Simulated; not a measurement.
{"formula": "Sr2PdAu3", "space_group": "Pmm2", "property": "electric field gradients and quadrupole couplings", "method": {"name": "r²SCAN", "program": "our DFT code", "known_error": "These runs use's own PAW data, which differ from the ground state's."}, "notes": ["The gradients are for atoms at rest. Vzz is the tensor's principal value of largest size. A coupling is the size of eQVzz/h, for the isotope's tabulated quadrupole moment Q (Stone, IAEA, INDC(NDS)-0833, 2021). A site's number counts its element's sites in the structure's order.", "Spin–orbit coupling is left out, which can move the gradients at and beside Au. In our tests it moved some heavy elements' by next to nothing, and Bi's in Bi₂Se₃ by over half."], "caution": "Some of these results are doubtful; see the notes after them.", "structure": {"cell": {"a": 3.973, "b": 4.665, "c": 8.113}, "sites": [["Sr", "1a", 0, 0, 0], ["Sr", "1b", 0, 0.5, 0.4857], ["Pd", "1c", 0.5, 0, 0.3229], ["Au", "1c", 0.5, 0, 0.6512], ["Au", "1d", 0.5, 0.5, 0.1641], ["Au", "1d", 0.5, 0.5, 0.8269]], "relaxed_in": "r²SCAN", "starting_structure": "a calculated one from the Alexandria database"}, "values": {"sites": {"Sr1": {"Vzz_1e21_V_per_m2": -1.35, "asymmetry": 0.7, "isotope": "87Sr", "quadrupole_coupling_size_MHz": 9.97, "highest_NQR_line_MHz": 1.59}, "Sr2": {"Vzz_1e21_V_per_m2": 1.1, "asymmetry": 0.92, "isotope": "87Sr", "quadrupole_coupling_size_MHz": 8.12, "highest_NQR_line_MHz": 1.26}, "Pd": {"Vzz_1e21_V_per_m2": 5.53, "asymmetry": 0.01, "isotope": "105Pd", "quadrupole_coupling_size_MHz": 88.3, "highest_NQR_line_MHz": 26.5}, "Au1": {"Vzz_1e21_V_per_m2": 25.0, "asymmetry": 0.22, "Vzz_axis": "along a", "isotope": "197Au", "quadrupole_coupling_size_MHz": 331, "highest_NQR_line_MHz": 167}, "Au2": {"Vzz_1e21_V_per_m2": 27.3, "asymmetry": 0.2, "Vzz_axis": "along a", "isotope": "197Au", "quadrupole_coupling_size_MHz": 360, "highest_NQR_line_MHz": 181}, "Au3": {"Vzz_1e21_V_per_m2": 24.9, "asymmetry": 0.0, "Vzz_axis": "along a", "isotope": "197Au", "quadrupole_coupling_size_MHz": 329, "highest_NQR_line_MHz": 164}}}, "ground_state": {"method": "r²SCAN", "program": "our DFT code", "energy_above_hull_meV_per_atom": 25, "magnetic_order": "none"}, "notes_on_the_results": {"notes": ["By Löwdin's projections in our DFT code, Au1's d orbitals hold 9.74 electrons, and dxy + dx²−y² − (dxz + dyz)/2 − dz² is −0.03, with z along the axis of Vzz; Au2's d orbitals hold 9.72 electrons, and dxy + dx²−y² − (dxz + dyz)/2 − dz² is −0.03, with z along the axis of Vzz; Au3's d orbitals hold 9.74 electrons, and dxy + dx²−y² − (dxz + dyz)/2 − dz² is −0.02, with z along the axis of Vzz. These counts move charge from anions to cations, so they compare only between sites with like neighbours, and to about 0.03 electron. A positive imbalance makes Vzz more positive, but uneven p orbitals, which aren't counted, often outweigh it.", "The gradient at Pd is what is left of large parts that cancel. In our repeats of gradients over 0.3 × 10²¹ V/m² that passed our other checks, our DFT code's and VASP's sizes differed by over a quarter at 3 of 36 sites of Pd.", "The gradient at Au1, Au2 and Au3 is less sure than the known error says. Those of linear gold(I) were 11 to 38% too small, and those of square-planar gold(III) up to 1.9 mm/s off, most of all where the measured one is near zero.", "At Sr1, Sr2 and Pd, a coarser mesh of k-points may change the gradient by up to a quarter, or by 0.04 × 10²¹ V/m² where it is small.", "Where the asymmetry is near 1, Vzz's sign and axis say little."]}, "run_times": {"this_property": ["Our DFT code, r²SCAN single point with electric field gradients (6 atoms, 2,688 k-points): 3.1 min on 4 vCPUs (Intel Xeon).", "Our DFT code, r²SCAN single point with electric field gradients on a coarser k-mesh as a check (6 atoms, 1,296 k-points): 77 s on 4 vCPUs (Intel Xeon).", "Our DFT code, r²SCAN single point (6 atoms, 576 k-points): 48 s on 4 vCPUs (AMD EPYC).", "Together these used 21 vCPU-minutes."]}}